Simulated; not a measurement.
{"subject": "Diffusion of one Na adatom on bare NiAl(110)", "series": ["Adatoms on bare NiAl(110), in which the adatom changes", "Na adatoms on bare faces of compounds and semiconductors, in which the substrate changes"], "substrate": "The cell has Al₃₂Ni₃₂ and one adatom, in 11.43 × 9.90 Å at 125°, and is 21.6 Å high. The slab was cut from the bulk crystal, with 4 atomic layers. The lowest 2 are held at the bulk's places. Its lattice constants are r²SCAN+rVV10's. The clean slab was relaxed in each semilocal method, also from one random shake, which found nothing lower by over 0.02 eV.", "method": {"r²SCAN+rVV10": "Plane-wave PAW in our DFT code, with a cutoff of 510 eV (the middle of a smooth one), 3 × 3 k-points centred on Γ, Gaussian smearing of 0.15 eV extrapolated to zero, and a dipole correction. Sites and saddles were run without spin, unless a test of each found a lower magnetic state. Each site and saddle is converged to 0.03 eV/Å on DFT's own forces, and each saddle's DFT curvature along its path is negative or nearly zero, unless a doubt says otherwise. Forces had an SCF tolerance of 1e-6 eV an atom, which is looser than the default. Each energy had the default, and the program's search for lower electronic states.", "rev-vdW-DF2": "Converged in the same way in the same cell, with a cutoff of 420 eV. Its points began at r²SCAN+rVV10's, and it had no search of its own for other sites or paths.", "RPBE": "Converged in the same way in the same cell, with a cutoff of 420 eV. Its points began at r²SCAN+rVV10's, and it had no search of its own for other sites or paths.", "search": "The learned potential PET-OMat-S v1.0.0, corrected to this case's 20 r²SCAN+rVV10 points, proposed the structures. From 5 unlike places it found 1 site and traced 2 paths between sites. Exchange with the surface's atoms isn't covered. Every energy here is DFT's, but which sites a saddle joins, and the stability of each point in other directions, rest on that corrected potential.", "left_out": "The energies have no zero-point or thermal part, and no spin–orbit coupling. The cell is neutral, and the surface has no defects but those named."}, "known_errors": ["Against 87 measured barriers on flat faces, mostly of metals, r²SCAN+rVV10's median error is 26% (0.08 eV), more often too high than too low, which misses our mark of 20%. Between cases that share an adatom or a substrate and differ by over 0.1 eV, it has the right order in 169 of 186 pairs, with a mean error of 47% of the mean difference. The measurements have errors too, and those of different laboratories sometimes differ severalfold. Only 9 of them aren't on metals (Ge(001), Si(001), TiO2(110), graphene), and there the median error is 31% (0.09 eV), or 26% in PBEsol.", "Against 26 measured adsorption energies of metal atoms, nearly all on metals, r²SCAN+rVV10's median error is 26% (0.53 eV; always guessing the measured median gives 15%), and it binds too strongly in 21. That misses our mark of 10%.", "A harder search from other starts, begun on another potential, was made for 19 random cases of this sort (4 slower ones, on the less symmetric faces above all, had not ended, and may do worse). It changed 1 of 18 barriers by over 0.03 eV (+0.12 eV), and 3 more had a value in only one of the searches. Rearranged structures are only met by chance, and it met one over 0.1 eV below the usual search's lowest in 4 of those cases. In one its lowest site was 0.1 eV (3%) lower.", "Thicker or wider slabs of this sort weren't tried with an adatom."], "meanings": "An adsorption energy is from the clean slab and the free atom, and is negative where the atom binds. A barrier for hopping is the highest saddle on the lowest route that was found from the adatom's lowest site to a copy of it, less that site's energy. A structure counts as rearranged, and not as a site, if an atom of the slab has left its place, or if the adatom lies over 2 Å below where it would touch the slab from above (by covalent radii).", "energies_eV": {"barrier for hopping, in the easiest direction": {"r²SCAN+rVV10": 0.033, "rev-vdW-DF2": 0.045, "RPBE": 0.042}, "barrier for hopping, in any other direction": {"r²SCAN+rVV10": 0.266, "rev-vdW-DF2": 0.252, "RPBE": 0.228}, "adsorption energy": {"r²SCAN+rVV10": -2.277, "rev-vdW-DF2": -2.009, "RPBE": -1.841}}, "agreement_between_methods": ["The barrier for hopping spans 0.012 eV among these 3 methods, or 30% of their mean size.", "The adsorption energy spans 0.436 eV among these 3 methods, or 21% of their mean size.", "They agree on the sign of each energy that more than one of them gives."], "second_code": "r²SCAN+rVV10 single points in VASP, on our DFT code's structures in that functional, at 600 eV and with its own PAW datasets, put the barrier for hopping in the easiest direction at 0.032 eV. That is -0.001 eV (-2%) from our DFT code's, and VASP's largest force on a free atom is 0.03 eV/Å.", "rates_per_second": {"about": "At 25, 100, 250 and 400 °C, for crossing one copy of that saddle from the site that its barrier counts from, by transition-state theory with no tunnelling or recrossing. Every method takes r²SCAN+rVV10's prefactors, which treat the adatom alone, on a held slab, as a quantum harmonic oscillator. The prefactors haven't been checked against measurements, and an error of 0.1 eV in a barrier changes a rate 49-fold at 25 °C and 5.6-fold at 400 °C.", "hopping, in the easiest direction": {"prefactor": "1.5e12, 1.5e12, 1.5e12, 1.5e12 (from vibrations of 1.1, 2.6 and 5.4 THz at the site, and 1.8 and 5.7 THz across the saddle)", "note": "The barrier is under 3 kT from 25 °C in r²SCAN+rVV10, rev-vdW-DF2 and RPBE. The motion is then no longer by separate hops, and the rate is only a scale.", "r²SCAN+rVV10": "4.1e11, 5.4e11, 7.2e11, 8.5e11", "rev-vdW-DF2": "2.6e11, 3.7e11, 5.5e11, 6.9e11", "RPBE": "2.9e11, 4.0e11, 5.9e11, 7.2e11", "fastest_over_slowest": "1.6, 1.5, 1.3, 1.2"}, "hopping, in any other direction": {"prefactor": "1.4e12, 1.4e12, 1.4e12, 1.4e12 (from vibrations of 1.1, 2.6 and 5.4 THz at the site, and 2.1 and 5.3 THz across the saddle)", "r²SCAN+rVV10": "4.4e7, 3.5e8, 3.8e9, 1.4e10", "rev-vdW-DF2": "7.6e7, 5.5e8, 5.2e9, 1.8e10", "RPBE": "1.9e8, 1.2e9, 8.8e9, 2.7e10", "fastest_over_slowest": "4.4, 3.3, 2.3, 1.9"}}, "routes_in_r²SCAN+rVV10": {"barrier for hopping, in the easiest direction": "The route runs along [001]. On the corrected potential the route has 1 move, of 2.9 Å, and advances by (2.9, 0.0) Å.", "barrier for hopping, in any other direction": "The route runs across [001]. On the corrected potential the route has 1 move, of 4.0 Å, and advances by (0.0, 4.0) Å."}, "sites_and_saddles_in_r²SCAN+rVV10": {"lowest site": {"nearest_neighbours_A": "1 Ni at 2.90, 1 Ni at 2.91, 2 Al at 3.17", "height_over_the_clean_slab's_outermost_atom_A": 2.37, "most_displaced_atom_of_the_slab": "Al, by 0.06 Å", "adatom's_Bader_charge_e": 0.83, "adatom's_Hirshfeld_moment_muB": 0.0, "change_in_the_work_function_eV": -1.57, "atoms_around_the_adatom_A": "Na 0.00 0.00 0.00; Ni 1.40 0.00 -2.54; Ni -1.44 0.00 -2.54; Al -0.02 2.05 -2.42; Al -0.02 -2.05 -2.42; Al 2.83 2.01 -2.37; Al 2.83 -2.02 -2.37; Al -2.87 2.01 -2.37; Al -2.87 -2.02 -2.37"}, "saddle of the hop in the easiest direction": {"energy_over_the_lowest_site_eV": 0.033, "nearest_neighbours_A": "1 Ni at 2.63", "height_over_the_clean_slab's_outermost_atom_A": 2.41, "most_displaced_atom_of_the_slab": "Ni, by 0.03 Å", "adatom's_Bader_charge_e": 0.84, "adatom's_Hirshfeld_moment_muB": 0.0, "change_in_the_work_function_eV": -1.64, "adatom's_rough_share_of_the_motion_along_the_path": 0.99, "atoms_around_the_adatom_A": "Na 0.00 0.00 0.00; Ni 0.00 0.00 -2.63; Al 1.42 2.03 -2.44; Al 1.42 -2.03 -2.44; Al -1.43 2.03 -2.44; Al -1.43 -2.03 -2.44; Ni 2.84 0.00 -2.58; Ni -2.84 0.00 -2.58"}, "saddle of the hop in another direction": {"energy_over_the_lowest_site_eV": 0.266, "nearest_neighbours_A": "2 Al at 2.99, 2 Ni at 3.34", "height_over_the_clean_slab's_outermost_atom_A": 2.51, "most_displaced_atom_of_the_slab": "Al, by 0.10 Å", "adatom's_Bader_charge_e": 0.84, "adatom's_Hirshfeld_moment_muB": 0.0, "change_in_the_work_function_eV": -1.72, "adatom's_rough_share_of_the_motion_along_the_path": 0.99, "atoms_around_the_adatom_A": "Na 0.00 0.00 0.00; Al -1.46 0.00 -2.61; Al 1.46 0.00 -2.61; Ni 0.00 -2.00 -2.67; Ni 0.00 2.01 -2.67; Ni -2.87 -2.02 -2.69; Ni 2.87 -2.02 -2.69; Ni -2.87 2.03 -2.69; Ni 2.87 2.03 -2.69"}}, "clean_surface": {"work_function_eV": {"r²SCAN+rVV10": 4.87, "rev-vdW-DF2": 4.87, "RPBE": 4.61}, "top_layer's_d_band_centre_from_the_Fermi_level_eV": {"r²SCAN+rVV10": {"Ni": -1.64}}}, "free_atom": {"moment_muB": {"r²SCAN+rVV10": 1.0, "rev-vdW-DF2": 1.0, "RPBE": 1.0}}, "run_times": ["r²SCAN+rVV10 relaxation of a clean slab in our DFT code (64 atoms): 407 s on 16 vCPUs (AMD EPYC).", "search for sites and paths on the learned potential PET-OMat-S v1.0.0 (65 atoms): 94 s on 8 vCPUs (AMD EPYC).", "r²SCAN+rVV10 single points that steer the search in our DFT code, 3 runs (65 atoms): 13 to 18 s each on one H100.", "search for sites and paths on the learned potential PET-OMat-S v1.0.0, corrected to the DFT points so far, 5 runs (65 atoms): 73 to 174 s each on 8 vCPUs (AMD EPYC, Intel Xeon).", "r²SCAN+rVV10 points that settle a minimum, and its search for lower states, in our DFT code (65 atoms): 37 s on one H100.", "r²SCAN+rVV10 points that settle a saddle, and its search for lower states, in our DFT code, 4 runs (65 atoms): 29 to 46 s each on one H100.", "r²SCAN+rVV10 single point of a clean slab, with the search for lower states, in our DFT code (64 atoms): 502 s on 16 vCPUs (AMD EPYC).", "r²SCAN+rVV10 states of a free atom in our DFT code (1 atoms): 128 s on 8 vCPUs (Intel Xeon).", "r²SCAN+rVV10 single points for the adatom's vibrations in our DFT code, 3 runs (65 atoms): 18 to 25 s each on one H100.", "rev-vdW-DF2 relaxation of a clean slab in our DFT code, 2 runs (64 atoms): 36 to 160 s each on 16 vCPUs (AMD EPYC).", "rev-vdW-DF2 single point of a clean slab, with the search for lower states, in our DFT code (64 atoms): 246 s on 16 vCPUs (Intel Xeon).", "rev-vdW-DF2 states of a free atom in our DFT code (1 atoms): 87 s on 8 vCPUs (Intel Xeon).", "rev-vdW-DF2 points that settle a minimum, and its search for lower states, in our DFT code (65 atoms): 27 s on one H100.", "rev-vdW-DF2 points that settle a saddle, and its search for lower states, in our DFT code, 2 runs (65 atoms): 25 to 66 s each on one H100.", "RPBE relaxation of a clean slab in our DFT code, 2 runs (64 atoms): 27 to 177 s each on 16 vCPUs (AMD EPYC).", "RPBE single point of a clean slab, with the search for lower states, in our DFT code (64 atoms): 148 s on 16 vCPUs (AMD EPYC).", "RPBE states of a free atom in our DFT code (1 atoms): 10 s on 8 vCPUs (AMD EPYC).", "RPBE points that settle a minimum, and its search for lower states, in our DFT code (65 atoms): 24 s on one H100.", "RPBE points that settle a saddle, and its search for lower states, in our DFT code, 2 runs (65 atoms): 24 to 26 s each on one H100."]}